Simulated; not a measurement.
{"property": "core-level binding energies and their shifts (XPS)", "surface": "bare Cu(111)", "species": "CH2 (methylene), adsorbed whole. Its C is bonded to 3 Cu of the surface, in a hollow with no atom of the next layer beneath it.", "structure_from": "r²SCAN+rVV10 in our DFT code relaxed it, after a search with a learned potential. It's the lowest structure found in which the adsorbate stays whole, and its reactions, which may lead lower, weren't searched for. In that functional it lies at -3.24 eV from the clean slab and the free adsorbate.", "series": ["Core levels after adsorption of CHx on bare Cu(111), changing the number of H", "Core levels after adsorption of CH2 on the close-packed faces of bare metals, changing the metal", "Core levels after adsorption of CH2 on the metals, nitrides and oxides that meet in selective deposition, changing the surface"], "slab": "The slab was cut from the bulk crystal, with 4 atomic layers. The lowest 2 are held at the bulk's places. Here its cell has 64 Cu, C and 2 H in all, on 0.88 nm², which makes 1.14 of the added species per nm².", "definition": "A binding energy is the energy that takes one electron out of that atom's core shell, with the other electrons relaxed and the nuclei held, as in the main line of an X-ray photoelectron spectrum (XPS). It counts from the Fermi level. For a shift from a gas, the clean face's work function is added. A shift is this line less the other, so that a positive one is a higher binding energy. Its initial-state part is the change in the depth of the shell's Kohn–Sham level without a hole, and its final-state part is the rest, which is negative where the hole is better screened. Satellites, multiplets and vibrations are left out.", "method": "Plane-wave PAW DFT in VASP 6.6.1, in r²SCAN, RPBE and PBEsol, all on that one structure, with a cutoff of 450 eV, real-space projectors, Gaussian smearing of 0.15 eV, a shifted 4×4 mesh, and the Coulomb kernel cut off across the vacuum. The PAW files are Cu, C and H. Each energy is the difference of two self-consistent total energies, with and without the hole (ΔSCF). The hole is spherical and has no spin, and the rest of the core is frozen. The runs have no spin. The electron goes to the Fermi level. Our own classical correction, for a charge and its mirror image with the calculated dipole, takes out the repulsion of the hole's periodic images. Charges are Bader's, from critic2, and count the hole's own. They're only a rough guide to a shift, since a hole makes its atom's basin swell, and the border between two atoms of one element moves easily. So a species' gain of Bader electrons overstates what the hole draws from the slab, most of all where its atom is bonded to the surface. A bond here is a distance within about 0.4 Å of the sum of two covalent radii.", "scale": "The calculation gives only differences, so each functional is made to match one measured line of each element, which no shift depends on: C 1s at 290.84 eV in CH4 gas (as given by Wang and Chong, 2025); Cu 2p3/2 at 932.7 eV from the Fermi level in copper (as given by the X-Ray Data Booklet).", "known_errors": "Our lab check was on faces of metals, clean and with atoms or small molecules. r²SCAN missed 19 measured shifts of the substrate's own top atoms by 0.07 eV on average, or 20% of their mean size (RPBE by 0.06 eV and PBEsol by 0.06 eV), and by 0.1 at most, and had the right sign in 15 of the 15 of 0.2 eV or more. It missed 34 binding energies by 0.20 eV on average, or 0.05% (RPBE by 0.26 eV and PBEsol by 0.27 eV), and by 0.7 at most. In a change of those from one species or surface to another it missed by 0.29 eV, or 23% of the changes' mean size. That met our own marks. On the molecules by which we chose the PAW files, r²SCAN's shifts differed on average from those of all-electron PySCF, whose whole core relaxes, by 0.05 eV for C (1%; 10 molecules; 0.03 eV in the final-state part alone) and 0.09 eV for Cu (16%; 3 molecules; 0.10 eV in the final-state part alone). In tests on Al, Cu or Ru, a line moved by 0.02 eV on average and 0.07 at most with the holes twice as far apart, at the same coverage (6 holes, in PBEsol); by 0.01 eV on average and 0.02 at most with a finer k-mesh (6 holes, in PBEsol); by 0.04 eV on average and 0.14 at most with a cutoff of 600 eV and exact projectors (6 holes, in r²SCAN). At the top of a tall species the holes' distance moved one by 0.11 eV. No thicker slab of a metal was tested. No shift of a surface species from a free molecule was checked against measurements, and such a one also has the error of the face's vacuum level. The lines are for this coverage, and include the field of the species in the other cells. In three PBEsol tests outside metals, a quarter of the coverage moved a line by 0.14 to 0.37 eV, or 14 to 27% of the species' change to the vacuum level. A line also depends on its structure: bonds 0.02 Å shorter moved one molecule's Hf 4f by 0.22 eV.", "substrate": {"about": "Its own lines are of a hole in a supercell of 64 atoms of the bulk crystal, at the slab's calculated lattice. The scales' crystals have lattices of their own, so even a pure metal's line can differ a little from the one that sets its scale.", "binding_energy_eV": {"Cu 2p3/2": {"r²SCAN": 932.8, "RPBE": 932.81, "PBEsol": 932.81}}, "clean_face's_work_function_eV": {"r²SCAN": 4.85, "RPBE": 4.61, "PBEsol": 4.92}, "work_function_with_the_species_in_r²SCAN_eV": 4.67}, "lines": [{"line": "C 1s", "atom": "C1", "which_is": "C in CH2, bonded to 2 H, and to 3 Cu of the surface", "atoms_like_it_with_itself": 1, "bond_lengths_ang": {"H": [1.1, 1.11], "surface Cu": [1.96, 2.01, 2.04]}, "height_over_the_clean_face's_outermost_heavy_atom_ang": 1.4, "binding_energy_eV": {"r²SCAN": 282.57, "RPBE": 282.72, "PBEsol": 282.86}, "shifts": [{"from": "free CH4's C bonded to 4 H", "eV": {"r²SCAN": -3.42, "RPBE": -3.51, "PBEsol": -3.06}, "initial-state_part_in_r²SCAN_eV": 1.68, "final-state_part_in_r²SCAN_eV": -5.1}], "in_r²SCAN": {"bader_charge_without_and_with_the_hole_e": [-0.54, -1.24], "species'_gain_of_bader_electrons_with_the_hole": 0.97, "correction_for_the_hole's_images_already_included_eV": -0.01}}, {"line": "Cu 2p3/2", "atom": "Cu2", "which_is": "surface Cu bonded to 9 Cu, and to C of the species", "atoms_like_it_with_itself": 3, "bond_lengths_ang": {"Cu": "2.49 to 2.61", "species C": [2.01]}, "height_over_the_clean_face's_outermost_heavy_atom_ang": 0.1, "binding_energy_eV": {"r²SCAN": 932.71, "RPBE": 932.73, "PBEsol": 932.74}, "shifts": [{"from": "the substrate's own line", "eV": {"r²SCAN": -0.09, "RPBE": -0.08, "PBEsol": -0.07}, "initial-state_part_in_r²SCAN_eV": 0.06, "final-state_part_in_r²SCAN_eV": -0.15}], "in_r²SCAN": {"bader_charge_without_and_with_the_hole_e": [0.14, 0.63], "range_of_the_like_atoms'_initial-state_shifts_from_this_one_eV": [-0.14, 0.14], "correction_for_the_hole's_images_already_included_eV": 0.0}}], "agreement_of_the_functionals": {"shifts_whose_sign_they_agree_on": 1, "shifts_whose_sign_they_disagree_on": 0, "other_shifts_within_0.1_eV_of_zero_in_one_or_more": 1, "their_mean_span": "0.24 eV, or 14% of the shifts' mean size"}, "clean_face's_top_atoms'_binding_energies_in_r²SCAN_eV": ["Cu bonded to 9 Cu, 0.0 Å deep: 932.48", "Cu bonded to 12 Cu, 2.0 Å deep: 932.77"], "structure": {"about": "In Å, with z along the outward normal. The atoms with lines are numbered, and the rest of the species and the slab's nearest atoms follow.", "cell_ang": [[10.07, 0.0, 0.0], [-5.035, 8.721, 0.0], [0.0, 0.0, 19.0]], "atoms": ["C1 0.00 0.00 0.00", "Cu2 1.22 0.83 -1.36", "H 0.81 -0.08 0.74", "H -0.89 0.27 0.60", "Cu -0.05 -1.44 -1.33", "Cu -1.29 0.82 -1.36", "Cu 2.49 2.98 -1.43", "Cu -0.03 2.99 -1.42", "Cu 2.47 1.50 -3.43", "Cu -0.02 1.50 -3.46", "Cu 3.75 0.78 -1.44", "Cu 1.23 -0.67 -3.45", "Cu 2.51 -1.42 -1.45", "Cu -2.58 -1.42 -1.44", "Cu 1.24 3.68 -3.45", "Cu -1.28 -0.67 -3.44"]}, "run_times": ["the ground state of a slab in VASP, in PBEsol and then RPBE and then r²SCAN (67 atoms): 1,329 s on 16 vCPUs (AMD EPYC).", "a core hole of a slab in VASP, in PBEsol and then RPBE and then r²SCAN, 2 runs (67 atoms): 1,072 to 1,654 s each on 16 vCPUs (AMD EPYC, Intel Xeon)."]}